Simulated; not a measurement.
{"formula": "Zr5Bi3N", "space_group": "P6_3/mcm", "property": "plasma frequency and Fermi velocity", "method": {"name": "r²SCAN", "program": "The DFT code and BoltzTraP2 26.3.1", "known_error": "In our tests on 28 metals, its plasma frequencies missed the measured ones by 13% in the median and were mostly too high, most of all in the magnets Fe and FeSn, at 1.7 and 2.6 times the measured."}, "notes": ["BoltzTraP2 interpolated the bands from 324 irreducible k-points. The sums over the Fermi surface are at 300 K, without spin–orbit coupling. The plasma frequency is Drude's, unscreened. All electrons are taken to have one mean free path λ, which isn't calculated. Correlations that make electrons heavier are left out."], "values": {"plasma_frequency_eV": 2.48, "rms_fermi_velocity_1e5_m_per_s": 2.61, "resistivity_times_mean_free_path_1e-16_ohm_m2": 23.1, "lowest_plasma_frequency_eV": 1.77, "highest_plasma_frequency_eV": 3.49, "resistivity_times_mean_free_path_along_best_axis_1e-16_ohm_m2": 12.9, "resistivity_times_mean_free_path_along_worst_axis_1e-16_ohm_m2": 38.4}, "structure": {"cell": {"a": 8.569, "c": 5.931}, "sites": [["Zr", "4d", "1/3", "2/3", 0], ["Zr", "6g", 0.2119, 0, 0.25], ["Bi", "6g", 0.597, 0, 0.25], ["N", "2b", 0, 0, 0]], "relaxed_in": "r²SCAN", "starting_structure": "a calculated one from the Alexandria database"}, "ground_state": {"method": "r²SCAN", "program": "dft", "energy_above_hull_meV_per_atom": 65, "magnetic_order": "none"}, "notes_on_the_results": {"notes": ["The plasma frequency is 1.77 eV in the ab plane and 3.49 along c, with a root mean square of 2.48. On their own k-mesh, these sums have 0.72 states per eV and atom at the Fermi level.", "The resistivity times λ is 38.4 × 10⁻¹⁶ Ω m² in the ab plane and 12.9 along c, with a harmonic mean of 23.1."]}, "run_times": {"this_property": ["r²SCAN single point with band energies, 7 runs (18 atoms, 175 k-points): from 18 s (bands at 60 k-points) to 74 s (bands at 320 k-points) on 16 vCPUs, summing to 5.8 min.", "BoltzTraP2, band interpolation and Boltzmann transport, 4 runs (18 atoms, 8 bands): from 2 s (35 irreducible k-points) to 4 s (324 irreducible k-points) on 4 vCPUs (AMD EPYC), summing to 11 s.", "Together these used 94 vCPU-minutes."]}}